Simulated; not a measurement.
{"formula": "La4Au", "space_group": "I4/mmm", "property": "relaxed structure and formation energy", "method": {"name": "r²SCAN", "program": "dft", "known_error": "On alloys and other crystals with few anions or none in our tests, it missed measured formation enthalpies by 0.05 eV per atom and volumes by 1.5% on average. Its competing phases and elements may have used any of our builds. Put on one zero, their energies agreed within 0.13 meV per atom in nine of ten, but about one magnetic run in fifty ended in another state."}, "notes": ["The values with spin–orbit coupling rest on a further run, with no atom moved and the spins started along c. All the others leave it out.", "The hull is built from a list of measured and predicted phases of these elements, in the same method. Most of those were relaxed by a learned potential and then loosely by DFT, which in a few left the potential's cell as it was.", "In our tests the cohesive energies of 22 transition metals missed by 0.4 eV per atom on average, and a compound carries its elements' errors in proportion.", "The states at the Fermi level are averaged over about 0.1 eV.", "A label such as La1 counts that element's sites, in the structure's order.", "The formation energy is relative to double hcp La and fcc Au.", "r²SCAN can give a metal moments that are too large, or that the real one lacks, and can choose the wrong order."], "values": {"formation_energy_eV_per_atom": -0.366, "energy_above_hull_meV_per_atom": 13, "cohesive_energy_eV_per_atom": 4.2, "band_gap_eV": 0.0, "states_at_fermi_level_per_eV_per_atom": 0.98, "unenhanced_sommerfeld_coefficient_mJ_per_K2_per_mol_of_atoms": 2.31, "density_g_per_cm3": 7.37, "volume_Å3_per_atom": 33.92, "magnetic_order": "ferromagnetic", "kind_of_order_is_decided_in_this_method": true, "net_moment_μB_per_formula_unit": 0.93, "formation_energy_with_spin_orbit_eV_per_atom": -0.373, "band_gap_with_spin_orbit_eV": 0.0, "states_at_fermi_level_with_spin_orbit_per_eV_per_atom": 0.96, "dimensions_of_bonding": 3, "is_polar": false, "nearest_neighbours_Å": {"La–Au": 3.26, "La–La": 3.65}, "neighbours": {"La1": "12 La (4 at 3.74, 4 at 3.81 and 4 at 3.82 Å) [cuboctahedron]", "La2": "4 Au at 3.26 Å and 9 La (1 at 3.65, 4 at 3.81 and 4 at 3.82 Å)", "Au": "8 La at 3.26 Å [cube]"}, "shortest_distances_of_other_pairs_Å": {"Au–Au": 3.81}, "lowest_mixture_of_other_formulas": [{"formula": "La2Au", "space_group": "Pnma", "share_of_atoms": 0.6, "formation_energy_eV_per_atom": -0.632, "structure_is_from": "the Materials Project"}, {"formula": "La", "share_of_atoms": 0.4}], "energy_above_that_mixture_meV_per_atom": 13}, "structure": {"cell": {"a": 3.812, "c": 23.338}, "sites": [["La", "4e", 0, 0, 0.1945], ["La", "4e", 0, 0, 0.4217], ["Au", "2a", 0, 0, 0]], "relaxed_in": "r²SCAN", "before_relaxation": {"source": "a calculated one from the Alexandria database", "space_group": "I4/mmm", "cell": {"a": 3.822, "c": 22.391}, "sites": [["La", "4e", 0, 0, 0.1946], ["La", "4e", 0, 0, 0.4193], ["Au", "2a", 0, 0, 0]]}}, "notes_on_the_results": {"notes": ["DFT reaches this structure both by itself and after a learned potential has taken the relaxation's first steps. No distortion of lower symmetry was looked for, except any that an order of spins or orbitals brings, so the crystal may be unstable against one.", "Another structure of this formula, one from Alexandria in space group I4/m, lies 19 meV per atom above the crystal."]}, "run_times": {"relaxation_and_ground_state": ["The learned potential PET-MAD, first guess at the structure, which DFT may not use (5 atoms): 13 s on 4 vCPUs (AMD EPYC).", "r²SCAN single point, 40 runs: from 9 s (5 atoms, 243 k-points, light settings) to 3.2 min (10 atoms, 100 k-points, spin-polarised, light settings) on 4 vCPUs (Intel Xeon), summing to 35 min.", "r²SCAN single point, 7 runs (10 atoms, spin-polarised): from 18 s (100 k-points, light settings) to 63 s (392 k-points) on 16 vCPUs (Intel Xeon), summing to 4.3 min.", "r²SCAN relaxation, 3 runs (5 atoms): from 17 s (256 k-points, 2 steps) to 26 s (100 k-points, spin-polarised, 5 steps) on 4 vCPUs (Intel Xeon), summing to 62 s.", "r²SCAN relaxation, 5 runs (spin-polarised): from 23 s (5 atoms, 256 k-points, 6 steps) to 61 s (10 atoms, 128 k-points, 5 steps) on 16 vCPUs (Intel Xeon), summing to 3.3 min.", "r²SCAN single point with band energies (5 atoms, 675 k-points, bands at 119 k-points, spin-polarised): 21 s on 16 vCPUs (Intel Xeon).", "r²SCAN single point with density of states (5 atoms, 144 k-points, 1,152-point k-mesh for the density of states, spin-polarised): 31 s on 4 vCPUs (Intel Xeon).", "r²SCAN+SOC single point with density of states (5 atoms, 144 k-points, 1,152-point k-mesh for the density of states): 41 s on 16 vCPUs (Intel Xeon).", "Together these used 4.7 vCPU-hours."]}}